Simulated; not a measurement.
{"formula": "Ru2MnSi", "space_group": "Fm-3m", "property": "cell", "units": {"volume": "Å³ per atom", "a": "Å"}, "notes": ["A calculated cell leaves out zero-point and thermal expansion, unless its method names them.", "The starting structure is a calculated one from the Materials Cloud three-dimensional crystals database, as copied in the data set Massive Atomic Diversity, with 4 atoms in the primitive cell.", "Each ground state has the lowest of a few collinear magnetic orders, which needn't be the real crystal's.", "A method without structure_from relaxed the crystal itself. Its time sums all of its runs on this crystal, with any search of magnetic orders. A method with structure_from starts from that ground state, whose runs its time leaves out, and so does one with relaxed_again_from, which then relaxes the crystal by its own method. Runs on elements and free atoms, which many crystals share, are mostly left out too. Machines differ, so like runs' times can differ severalfold. K-points are counted before symmetry."], "calculated": {"learned potentials": [{"method": "MACE-MPA-0 (a learned potential that was trained on PBE), at its own relaxed structure and not DFT's", "program": "UPET 0.3.1; MACE 0.3.16; ASE 3.30", "calculation": "a look by learned potentials", "values": {"volume": 13.02}, "vCPU_hours": 0.21, "longest_run": "The learned potentials MACE-MPA-0, PET-MAD, PET-OMat and PET-OMATPES, relaxation in each (4 atoms): 28 s on 4 vCPUs (AMD EPYC)", "time_is_shared_with": ["PET-OMATPES", "PET-OMat"]}, {"method": "PET-OMat (a learned potential that was trained on PBE), at its own relaxed structure and not DFT's", "program": "UPET 0.3.1; MACE 0.3.16; ASE 3.30", "calculation": "a look by learned potentials", "values": {"volume": 12.87}, "vCPU_hours": 0.21, "longest_run": "The learned potentials MACE-MPA-0, PET-MAD, PET-OMat and PET-OMATPES, relaxation in each (4 atoms): 28 s on 4 vCPUs (AMD EPYC)", "time_is_shared_with": ["PET-OMATPES", "MACE-MPA-0"]}, {"method": "PET-OMATPES (a learned potential that was trained on r²SCAN), at its own relaxed structure and not DFT's", "program": "UPET 0.3.1; MACE 0.3.16; ASE 3.30", "calculation": "a look by learned potentials", "values": {"volume": 12.74}, "vCPU_hours": 0.21, "longest_run": "The learned potentials MACE-MPA-0, PET-MAD, PET-OMat and PET-OMATPES, relaxation in each (4 atoms): 28 s on 4 vCPUs (AMD EPYC)", "time_is_shared_with": ["PET-OMat", "MACE-MPA-0"]}], "the local density approximation": [{"method": "LDA", "program": "our DFT code", "values": {"volume": 12.21, "a": 5.802}, "magnetic_order": "antiferromagnetic", "vCPU_hours": 0.2, "longest_run": "Our DFT code, LDA single point (16 atoms, 216 k-points, spin-polarised, light settings): 15 s on 4 vCPUs (Intel Xeon)"}], "GGAs": [{"method": "AM05", "program": "VASP 6.6.1", "values": {"volume": 12.42, "a": 5.836}, "magnetic_order": "antiferromagnetic"}, {"method": "BLYP", "program": "our DFT code", "values": {"volume": 13.48, "a": 5.997}, "magnetic_order": "antiferromagnetic", "vCPU_hours": 0.21, "longest_run": "Our DFT code, BLYP single point with band energies (8 atoms, 864 k-points, bands at 213 k-points, spin-polarised): 22 s on 16 vCPUs (AMD EPYC)"}, {"method": "PBE", "program": "VASP 6.6.1", "values": {"volume": 12.9, "a": 5.909}, "magnetic_order": "antiferromagnetic"}, {"method": "PBE", "program": "our DFT code", "values": {"volume": 12.89, "a": 5.909}, "magnetic_order": "antiferromagnetic", "vCPU_hours": 0.21, "longest_run": "Our DFT code, PBE single point (8 atoms, 432 k-points, spin-polarised, light settings): 19 s on 4 vCPUs (Intel Xeon)"}, {"method": "PBEsol", "program": "our DFT code", "values": {"volume": 12.48, "a": 5.845}, "magnetic_order": "antiferromagnetic", "vCPU_hours": 0.23, "longest_run": "Our DFT code, PBEsol single point (16 atoms, 216 k-points, spin-polarised, light settings): 31 s on 4 vCPUs (Intel Xeon)"}, {"method": "PBEsol", "program": "VASP 6.6.1", "values": {"volume": 12.49, "a": 5.846}, "magnetic_order": "antiferromagnetic"}, {"method": "revPBE", "program": "our DFT code", "values": {"volume": 13.06, "a": 5.934}, "magnetic_order": "antiferromagnetic", "vCPU_hours": 0.21, "longest_run": "Our DFT code, revPBE single point (16 atoms, 216 k-points, spin-polarised, light settings): 32 s on 4 vCPUs (Intel Xeon)"}, {"method": "RPBE", "program": "our DFT code", "values": {"volume": 13.13, "a": 5.944}, "magnetic_order": "antiferromagnetic", "vCPU_hours": 0.17, "longest_run": "Our DFT code, RPBE relaxation (8 atoms, 392 k-points, spin-polarised, 4 steps): 12 s on 16 vCPUs (AMD EPYC)"}], "GGAs with dispersion forces": [{"method": "BEEF-vdW", "program": "VASP 6.6.1", "values": {"volume": 13.0, "a": 5.925}, "magnetic_order": "antiferromagnetic"}, {"method": "optB86b-vdW", "program": "VASP 6.6.1", "values": {"volume": 12.72, "a": 5.882}, "magnetic_order": "antiferromagnetic"}, {"method": "optB88-vdW", "program": "VASP 6.6.1", "values": {"volume": 12.94, "a": 5.915}, "magnetic_order": "antiferromagnetic"}, {"method": "PBE+D3", "program": "our DFT code", "values": {"volume": 12.55, "a": 5.856}, "magnetic_order": "antiferromagnetic", "vCPU_hours": 0.2, "longest_run": "Our DFT code, PBE+D3 single point (16 atoms, 216 k-points, spin-polarised, light settings): 30 s on 4 vCPUs (Intel Xeon)"}, {"method": "rev-vdW-DF2", "program": "VASP 6.6.1", "values": {"volume": 12.74, "a": 5.885}, "magnetic_order": "antiferromagnetic"}, {"method": "revPBE+D3", "program": "our DFT code", "values": {"volume": 12.4, "a": 5.832}, "magnetic_order": "antiferromagnetic", "vCPU_hours": 0.16, "longest_run": "Our DFT code, revPBE+D3 single point with band energies (8 atoms, 864 k-points, bands at 213 k-points, spin-polarised): 15 s on 16 vCPUs (AMD EPYC)"}, {"method": "rVV10", "program": "VASP 6.6.1", "values": {"volume": 13.12, "a": 5.944}, "magnetic_order": "antiferromagnetic"}, {"method": "vdW-DF-cx", "program": "VASP 6.6.1", "values": {"volume": 12.59, "a": 5.861}, "magnetic_order": "antiferromagnetic"}, {"method": "vdW-DF2", "program": "VASP 6.6.1", "values": {"volume": 13.77, "a": 6.04}, "magnetic_order": "antiferromagnetic"}, {"method": "vdW-DF3-opt2", "program": "VASP 6.6.1", "values": {"volume": 12.7, "a": 5.879}, "magnetic_order": "antiferromagnetic"}], "meta-GGAs": [{"method": "LAK", "program": "VASP 6.6.1", "values": {"volume": 13.18, "a": 5.952}, "magnetic_order": "antiferromagnetic"}, {"method": "MS2", "program": "VASP 6.6.1", "notes": ["In our tests on magnetic metals, MS2's runs in VASP on one structure settled in states up to 0.17 eV per atom apart."], "values": {"volume": 12.57, "a": 5.858}, "magnetic_order": "antiferromagnetic"}, {"method": "OFR2", "program": "VASP 6.6.1", "values": {"volume": 12.55, "a": 5.856}, "magnetic_order": "antiferromagnetic"}, {"method": "revTPSS", "program": "VASP 6.6.1", "values": {"volume": 12.53, "a": 5.853}, "magnetic_order": "antiferromagnetic"}, {"method": "r²SCAN", "program": "our DFT code", "values": {"volume": 12.72, "a": 5.883}, "magnetic_order": "antiferromagnetic", "vCPU_hours": 0.17, "longest_run": "Our DFT code, r²SCAN single point with band energies (8 atoms, 864 k-points, bands at 213 k-points, spin-polarised): 14 s on 16 vCPUs (AMD EPYC)"}, {"method": "r²SCAN", "program": "VASP 6.6.1", "values": {"volume": 12.72, "a": 5.882}, "magnetic_order": "antiferromagnetic"}, {"method": "r²SCAN", "program": "ABINIT 10.8.3", "values": {"volume": 12.77, "a": 5.89}, "magnetic_order": "antiferromagnetic"}, {"method": "r²SCAN+D3", "program": "our DFT code", "values": {"volume": 12.57, "a": 5.859}, "magnetic_order": "antiferromagnetic", "vCPU_hours": 0.21, "longest_run": "Our DFT code, r²SCAN+D3 single point (8 atoms, 432 k-points, spin-polarised, light settings): 25 s on 4 vCPUs (Intel Xeon)"}, {"method": "r²SCAN+D4", "program": "our DFT code", "values": {"volume": 12.63, "a": 5.869}, "magnetic_order": "antiferromagnetic", "vCPU_hours": 0.25, "longest_run": "Our DFT code, r²SCAN+D4 single point with band energies (8 atoms, 864 k-points, bands at 213 k-points, spin-polarised): 18 s on 16 vCPUs (AMD EPYC)"}, {"method": "r²SCAN+rVV10", "program": "our DFT code", "values": {"volume": 12.63, "a": 5.868}, "magnetic_order": "antiferromagnetic", "vCPU_hours": 0.29, "longest_run": "Our DFT code, r²SCAN+rVV10 single point (8 atoms, 864 k-points, spin-polarised): 20 s on 16 vCPUs (AMD EPYC)"}, {"method": "SCAN", "program": "VASP 6.6.1", "values": {"volume": 12.54, "a": 5.854}, "magnetic_order": "antiferromagnetic"}], "hybrid functionals": [{"method": "B3LYP", "program": "our DFT code", "values": {"volume": 13.21, "a": 5.957}, "magnetic_order": "antiferromagnetic", "vCPU_hours": 5.7, "longest_run": "Our DFT code, B3LYP relaxation (8 atoms, 256 k-points, spin-polarised, 5 steps): 6.0 min on 16 vCPUs (AMD EPYC)"}, {"method": "HSE06", "program": "our DFT code", "values": {"volume": 12.75, "a": 5.887}, "magnetic_order": "antiferromagnetic", "vCPU_hours": 3.8, "longest_run": "Our DFT code, HSE06 relaxation (8 atoms, 256 k-points, spin-polarised, 4 steps): 5.5 min on 16 vCPUs (AMD EPYC)"}, {"method": "HSE06+D3", "program": "our DFT code", "values": {"volume": 12.32, "a": 5.82}, "magnetic_order": "antiferromagnetic", "vCPU_hours": 3.3, "longest_run": "Our DFT code, HSE06+D3 relaxation (8 atoms, 256 k-points, spin-polarised, 5 steps): 5.0 min on 16 vCPUs (AMD EPYC)"}, {"method": "HSEsol", "program": "our DFT code", "values": {"volume": 12.47, "a": 5.844}, "magnetic_order": "antiferromagnetic", "vCPU_hours": 5.4, "longest_run": "Our DFT code, HSEsol relaxation (8 atoms, 256 k-points, spin-polarised, 5 steps): 7.9 min on 16 vCPUs (Intel Xeon)"}, {"method": "PBE0", "program": "our DFT code", "values": {"volume": 12.75, "a": 5.886}, "magnetic_order": "antiferromagnetic", "vCPU_hours": 5.8, "longest_run": "Our DFT code, PBE0 relaxation (8 atoms, 256 k-points, spin-polarised, 4 steps): 9.8 min on 16 vCPUs (AMD EPYC)"}, {"method": "r²SCAN0", "program": "our DFT code", "values": {"volume": 12.68, "a": 5.876}, "magnetic_order": "antiferromagnetic", "vCPU_hours": 5.3, "longest_run": "Our DFT code, r²SCAN0 relaxation (8 atoms, 256 k-points, spin-polarised, 5 steps): 6.6 min on 16 vCPUs (AMD EPYC)"}, {"method": "r²SCANh", "program": "our DFT code", "values": {"volume": 12.7, "a": 5.878}, "magnetic_order": "antiferromagnetic", "vCPU_hours": 3.7, "longest_run": "Our DFT code, r²SCANh relaxation (8 atoms, 256 k-points, spin-polarised, 4 steps): 5.7 min on 16 vCPUs (Intel Xeon)"}]}, "without_a_value": [{"methods": ["PBE+U in our DFT code"], "why": "Our set-up doesn't run it: PBE+U's Hubbard U and elements' energies were fitted to oxides, and don't hold in an alloy."}, {"methods": ["r²SCAN-L in VASP"], "why": "Our set-up doesn't run it."}]}